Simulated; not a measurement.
{"formula": "La3Pd2Pt7", "space_group": "R-3m", "property": "Bader charges", "method": {"name": "r²SCAN, with Bader's analysis of the density", "program": "our DFT code", "known_error": "In our tests on over 100 crystals, our DFT code's and VASP's mean charges of an element differed by 0.01 e in the median, and by about 0.3 e at most, in perchlorates, where our DFT code's match a calculation with all the electrons."}, "notes": ["Sites are numbered by element in the order of the structure's list, and are given only where an element's atoms differ by 0.05 e or more.", "A Bader charge is not an oxidation state: in a salt it's usually smaller, and in an alloy it also counts how the atoms share the space.", "Our own script averages the atoms' charges, and gives any maximum of the density on a bond between two like atoms of a non-metal or metalloid to those atoms.", "Electrons between the atoms, as in an electride, count as an atom's unless the density has a maximum there.", "The values leave out spin–orbit coupling."], "values": {"mean_charges_e": {"La": 1.63, "Pd": -0.24, "Pt": -0.63}, "charges_of_unlike_sites_e": {"La1": 1.7, "La2": 1.6}, "mean_basin_volumes_Å3": {"La": 19.9, "Pd": 17.1, "Pt": 19.7}}, "structure": {"cell": {"a": 5.443, "c": 27.073}, "sites": [["La", "3a", 0, 0, 0], ["La", "6c", 0, 0, 0.1389], ["Pd", "6c", 0, 0, 0.3326], ["Pt", "3b", 0, 0, 0.5], ["Pt", "18h", 0.1655, 0.8345, 0.2493]], "relaxed_in": "r²SCAN", "starting_structure": "a calculated one from the Alexandria database"}, "ground_state": {"method": "r²SCAN", "program": "our DFT code", "energy_above_hull_meV_per_atom": 0, "magnetic_order": "none"}, "run_times": {"this_property": ["Our DFT code, r²SCAN single point with Bader charges (12 atoms, 500 k-points): 42 s on 4 vCPUs (AMD EPYC)."]}}